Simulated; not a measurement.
{"step": "SiCl2N(C(CH3)(NCH3))(CH3)* → Me-amd* + SiCl2*", "abbreviations": {"Me-amd": "N,N'-dimethylacetamidinate, C4H9N2"}, "face": "CoSi(100)", "about": "Part of a network of reactions for the thermal atomic layer deposition of CoSi on itself. The slab was cut from the crystal at rev-vdW-DF2's lattice (a = 4.419 Å), and is 7.5 Å thick, with its lowest 50% of atoms held and Co and Si outermost. In rev-vdW-DF2 it had the lowest surface energy, by only 1 to 3%, of 29 endings of 6 low-index faces that aren't polar, each in its smallest cell, at chemical potentials midway between those of the film's equilibria with its two neighbouring solids. In rev-vdW-DF2's tests of this slab with Cl, CO and an adatom, a finer k-mesh than the energies' moved an energy of adsorption by up to 0.008 eV (0.5%), a wider cell (where the site was the same) by 0.005 eV (0.3%), and more held layers by 0.01 eV (0.7%), where the percentages are of those energies' mean size. The clean slab has no moment in rev-vdW-DF2, but r²SCAN+rVV10 has a magnetic state that is 20 meV an atom lower, which isn't used.", "method": "Plane-wave PAW DFT in our DFT code. rev-vdW-DF2 made the structures and vibrations, from starts that learned potentials proposed, and r²SCAN+rVV10, optB88-vdW and RPBE are single points on those structures. optB88-vdW is close kin to rev-vdW-DF2, so their agreement shows little, and RPBE has no dispersion, so it binds large fragments too weakly. A star marks what is adsorbed. Each fragment is alone in its cell on a clean face, where a film that grows is crowded and rough. Energies are electronic, with no zero-point energy unless they say so. The slab is Co48Si48, with its lowest 48 atoms held, in a cell of 1.17 nm² by 25 Å, with a dipole correction. Its k-mesh is 2×2 shifted for structures and 3×3 for energies, which are extrapolated from a Gaussian smearing of 0.2 eV. Each energy had a search for lower electronic states. rev-vdW-DF2's also tested for a magnet, and the other methods have spin only where it found one. Wavenumbers are with the slab held still, so by the reduced mass the stretch of a bond to one of its atoms is too low, by up to about half where that atom is much the lighter. Reactants and products are each at their lowest found, and apart, from runs that aren't among those timed here. Atoms count as bonded within 1.22 times the sum of their covalent radii plus 0.1 Å, and hollows of different stacking aren't told apart.", "search": "The learned potential PET-MAD began 18 scans and 40 guesses with the bonds half made, and refined the lowest, which it also tried at 24 other places. Another learned potential climbed from 32 copies of the lowest tops. DFT tried 4 of the lowest paths, and a lower one may exist. Moves between sites and conformers are taken to be faster than the step. One calculator jumped between all these structures, which is the likely cause of any warning on its trajectory's energy.", "known_errors": ["Against 15 barriers of small molecules on Ru, Rh, Ir and NiAl, derived from measurements (three are those of functionals that match molecular beams, one of them RPBE), the mean absolute error was 0.41 eV (46% of the mean size) in rev-vdW-DF2, 0.50 (55%) in r²SCAN+rVV10, 0.35 (39%) in optB88-vdW and 0.16 (18%) in RPBE. On average rev-vdW-DF2 put the 7 from the gas 0.56 eV (77%) too low, the 5 splittings on the surface 0.29 eV (31%) too low and the 3 recombinations 0.28 eV (22%) too high. In rev-vdW-DF2, 29 differences between them of over 0.2 eV (0.87 on average) were 58% off, and 86% had the right sign. So rev-vdW-DF2 missed our pass mark (0.2 eV and 25%, with differences under 50% off and 85% right in sign). RPBE met it. Trends between faces are barely tested. No measured case had a halogen, a precursor or a large ligand, or was on Mo or a silicide.", "A random 162 steps were searched again on PET-MAD alone, about three times as hard and from another seed. In rev-vdW-DF2 its top was over 0.1 eV lower (about 14% of a typical barrier) in 24, and that much higher in 11. Only 10 of the lower ones were converged saddles that lead to the products, and those were at most 0.5 eV lower.", "As a test of the program alone, VASP made r²SCAN+rVV10 single points on the same structures for 1099 steps of smaller fragments without spin. Its barriers differed from our DFT code's by a mean 0.004 eV (0.6% of their mean size), and by at most 0.03."], "outcome": "The top is a saddle that was converged on DFT's forces, with a negative curvature along its mode. DFT relaxations from its two sides gave the structures before and after it. Those could stop at 0.05 eV/Å, so either may be a shelf and no true minimum.", "top_above_the_reactants_eV": {"r²SCAN+rVV10": 0.64, "optB88-vdW": 0.53, "RPBE": 0.59}, "reaction_energy_eV": {"rev-vdW-DF2": 0.17, "r²SCAN+rVV10": 0.09, "optB88-vdW": 0.29, "RPBE": 0.03, "range": "0.26 eV, 179% of their mean size (0.20 eV without RPBE)", "signs": "too near zero to tell"}, "rates": {"about": "By transition-state theory, at kT/h over the highest in free energy of the top and the two sides, with no tunnelling, diffusion or count of equivalent paths. Where two fragments meet, a constant is per site, and is to be multiplied by both coverages. The adsorbate's atoms vibrate harmonically on a rigid slab, with imaginary modes and those under 50 cm⁻¹ raised to that, which understates the entropy of what is loosely bound.", "°C": [200, 300, 400], "forward": {"rev-vdW-DF2_zero_point_change_to_the_top_eV": -0.02, "rev-vdW-DF2_prefactor_over_the_top_at_300_°C_per_s": "6.9e+12", "log10_rate_constant_per_s": {"rev-vdW-DF2": [7.3, 8.3, 9.0], "r²SCAN+rVV10": [6.2, 7.4, 8.2], "optB88-vdW": [7.3, 8.3, 9.0], "RPBE": [6.7, 7.8, 8.6], "range": [1.1, 0.9, 0.8], "range_without_RPBE": [1.1, 0.9, 0.8]}}, "backward": {"rev-vdW-DF2_zero_point_change_to_the_top_eV": 0.01, "rev-vdW-DF2_prefactor_over_the_top_at_300_°C_per_s": "6.4e+11", "log10_rate_constant_per_s": {"rev-vdW-DF2": [7.8, 8.5, 9.0], "r²SCAN+rVV10": [5.9, 6.9, 7.6], "optB88-vdW": [9.1, 9.6, 9.9], "RPBE": [5.8, 6.8, 7.5], "range": [3.3, 2.8, 2.4], "range_without_RPBE": [3.2, 2.7, 2.3]}}}, "in_rev-vdW-DF2": {"apart": {"SiCl2N(C(CH3)(NCH3))(CH3)*": "N to 1 Co; N to 1 Si; Si to 1 Co and 1 Si", "Me-amd*": "N to 1 Co; N to 1 Si", "SiCl2*": "Cl to 1 Co; Si to 2 Co and 1 Si"}, "along_the_path": {"before": {"eV_against_the_top_on_the_structures_mesh": -0.02, "parting_N11–Si16_Å": 2.09, "bonded": "N to 1 Co; N to 1 Si; Si to 1 Co"}, "top": {"eV_against_the_top_on_the_structures_mesh": 0.0, "parting_N11–Si16_Å": 2.41, "bonded": "N to 1 Co; N to 1 Si; Si to 1 Co"}, "after": {"eV_against_the_top_on_the_structures_mesh": -0.28, "parting_N11–Si16_Å": 3.69, "bonded": "N to 1 Co; N to 1 Si; Si to 1 Co"}}, "at_the_top": {"bonds_to_the_slab_Å": {"N5–Co(s)": [1.95], "N11–Si(s)": [2.0], "Si16–Co(s)": [2.17]}, "own_bonds_Å": {"C1–N5": 1.47, "N5–C6": 1.3, "C6–C7": 1.5, "C6–N11": 1.41, "N11–C12": 1.48, "Si16–Cl17": 2.12, "Si16–Cl18": 2.11}, "bader_charge_e": -0.44, "bader_charges_e": {"C1": 0.31, "N5": -1.1, "C6": 0.95, "C7": 0.02, "N11": -1.29, "C12": 0.28, "Si16": 1.62, "Cl17": -0.74, "Cl18": -0.74}, "work_function_eV": {"clean": 4.79, "with_it": 4.15}, "d_band_centre_of_the_bonded_atoms_when_clean_eV": -1.05, "largest_move_of_a_slab_atom_Å": 0.17, "wavenumbers_cm-1": "113i 37 59 76 98 113 122 129 147 167 181 204 225 252 262 276 313 367 377 416 458 489 525 579 599 786 938 1001 1008 1073 1092 1101 1107 1134 1255 1355 1377 1393 1405 1416 1432 1434 1453 1456 1564 2909 2924 2951 2983 2988 3006 3042 3049 3087", "structure_Å": "C1 0.00 0.00 2.69; H2 -0.12 0.81 1.96; H3 -0.82 0.07 3.41; H4 0.96 0.14 3.20; N5 -0.05 -1.28 1.98; C6 0.07 -2.38 2.67; C7 0.31 -2.42 4.15; H8 1.33 -2.78 4.36; H9 0.20 -1.43 4.61; H10 -0.39 -3.10 4.64; N11 -0.07 -3.61 1.99; C12 0.57 -4.77 2.65; H13 1.67 -4.65 2.64; H14 0.22 -4.91 3.68; H15 0.32 -5.67 2.08; Si16 -2.45 -3.99 1.97; Cl17 -2.94 -2.24 3.06; Cl18 -2.39 -5.40 3.54; Co(s) -0.31 -1.26 0.05; Si(s) 0.62 -3.41 0.13; Co(s) -3.30 -4.37 0.02"}}, "run_times": ["a search for a fragment's poses with the learned potential PET-MAD (114 atoms): 1,195 s on 16 vCPUs (Intel Xeon).", "a search for a step's saddles with the learned potential PET-MAD (114 atoms): 1,202 s on 16 vCPUs (AMD EPYC).", "rev-vdW-DF2 search for a saddle and its ends in our DFT code, with the learned potential PET-MAD choosing the steps, 2 runs (114 atoms): 552 to 906 s each on 16 vCPUs (AMD EPYC, Intel Xeon).", "rev-vdW-DF2 relaxation of a slab in our DFT code (96 atoms): 26 s on 16 vCPUs (AMD EPYC).", "rev-vdW-DF2 single point on a slab in our DFT code, with a search for lower electronic states, 3 runs (96 to 114 atoms): 18 to 691 s each on 16 vCPUs (AMD EPYC, Intel Xeon).", "r²SCAN+rVV10 single point on a slab in our DFT code, with a search for lower electronic states, 2 runs (96 to 114 atoms): 173 to 224 s each on 16 vCPUs (AMD EPYC).", "optB88-vdW single point on a slab in our DFT code, with a search for lower electronic states, 2 runs (96 to 114 atoms): 42 to 77 s each on 16 vCPUs (AMD EPYC, Intel Xeon).", "RPBE single point on a slab in our DFT code, with a search for lower electronic states, 2 runs (96 to 114 atoms): 36 to 145 s each on 16 vCPUs (AMD EPYC, Intel Xeon).", "searches for saddles and their ends with a learned potential, and not DFT (114 atoms): 22 s on one shared H100.", "rev-vdW-DF2 force constants of an adsorbate by finite differences in our DFT code, 3 runs (114 atoms): 649 to 851 s each on 16 vCPUs (AMD EPYC, Intel Xeon)."]}